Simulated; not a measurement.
{"formula": "Ba2RuF8", "space_group": "C2/m", "property": "Bader charges", "method": {"name": "r²SCAN, with Bader's analysis of the density", "program": "our DFT code", "known_error": "In our tests on over 100 crystals, our DFT code's and VASP's mean charges of an element differed by 0.01 e in the median, and by about 0.3 e at most, in perchlorates, where our DFT code's match a calculation with all the electrons."}, "notes": ["Sites are numbered by element in the order of the structure's list, and are given only where an element's atoms differ by 0.05 e or more.", "A Bader charge is not an oxidation state: in a salt it's usually smaller, and in an alloy it also counts how the atoms share the space.", "Our own script averages the atoms' charges, and gives any maximum of the density on a bond between two like atoms of a non-metal or metalloid to those atoms.", "The remaining notes are on the crystal's structure and ground state.", "r²SCAN can choose the wrong magnetic order, or give one to a crystal that really has none."], "caution": "The crystal's structure or ground state is in some doubt; see the notes after the results.", "values": {"mean_charges_e": {"Ba": 1.75, "Ru": 2.22, "F": -0.71}, "charges_of_unlike_sites_e": {"F1": -0.62, "F2": -0.84, "F3": -0.7}, "mean_basin_volumes_Å3": {"Ba": 24.5, "Ru": 10.7, "F": 16.3}}, "structure": {"cell": {"a": 10.683, "b": 7.989, "c": 4.94, "beta": 110.08}, "sites": [["Ba", "4i", 0.3356, 0, 0.6385], ["Ru", "2a", 0, 0, 0], ["F", "4i", 0.1071, 0, 0.7702], ["F", "4i", 0.4097, 0, 0.1922], ["F", "8j", 0.1191, 0.1691, 0.2455]], "relaxed_in": "r²SCAN", "starting_structure": "a calculated one from the Alexandria database"}, "ground_state": {"method": "r²SCAN", "program": "our DFT code", "energy_above_hull_meV_per_atom": 36, "magnetic_order": "antiferromagnetic", "kind_of_order_is_decided_in_this_method": false}, "notes_on_the_results": {"notes": ["The basins leave out 4% of the cell, where the density is under 0.001 electrons per bohr³.", "The remaining notes are on the crystal's structure and ground state.", "The magnetic order is undecided, since the lowest states are too close to rank with confidence.", "The gap depends on the order: in r²SCAN and on the same k-points, another state, with a net moment of 2.0 μB per formula unit, has a gap that is 0.07 eV narrower.", "Without a U, the gap in r²SCAN of a compound with moments on an open d shell can be several times too narrow.", "The ground state leaves out spin–orbit coupling, which is strong on Ru, and can change or remove the moments, and with them the order and any gap."]}, "run_times": {"this_property": ["Our DFT code, r²SCAN single point with Bader charges (22 atoms, 128 k-points, spin-polarised): 54 s on 16 vCPUs (AMD EPYC)."]}}